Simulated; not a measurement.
{"property": "capture of carriers at a defect's level", "host": "monoclinic HfO₂", "formula": "HfO2", "space_group": "P2_1/c", "defect": "Nb on a site of Hf next to an interstitial N", "symbol": "Nb_Hf–N_i", "level": "(+3/+2)", "method": "Every value is calculated by DFT, and not measured, in our plane-wave PAW DFT code. Each is under its method's name: the screened hybrid HSE06; DD-r²SCAN, which is r²SCAN with a share of 1/ε∞ = 0.22 of unscreened exact exchange; the middle-range hybrid HISS; or plain r²SCAN, whose gap is too narrow. The cell has 144 sites, on r²SCAN's lattice, with one mean-value k-point and smooth cutoffs centred on 510 eV (HSE06 and HISS) and 540 eV (DD-r²SCAN and r²SCAN). Each charge's start came from a search of many sites, shapes and spins in r²SCAN and HSE06, on an earlier build. HSE06 relaxed those starts. To find two states that a downhill path joins, one charge's structure is then given the other charge and relaxed. Each method relaxed both states at those spins, and followed each along the line through the minima, with closed shells kept unpolarised. Lower electronic states were searched for at both minima's structures, and not at the other points. The points take a looser SCF tolerance than the default, which moved a test's energy by under 0.2 meV. Where the carrier leaves its orbital on the defect, the difference of the two curves is extended as a straight line. Levels have Kumagai and Oba's correction (Phys. Rev. B 89, 195205), and count from that method's own band edges. The ions beyond the cell are added, as a second vibration that a point charge displaces, to the relaxation energies, Huang–Rhys factors, light, barriers and cross-sections. Cross-sections follow Alkauskas, Yan and Van de Walle (Phys. Rev. B 90, 075202), on each method's anharmonic curves. All take HSE06's electron–phonon coupling with the bands within 26 meV of the edge, uncorrected for the cell's charge, and a point charge's Sommerfeld factor at HSE06's harmonic mean mass. That analysis is by our own code. There is no spin–orbit coupling, dispersion term, vibrational entropy or narrowing of the gap by vibrations.", "lab_check": {"result": "This kind missed most of the marks that were set before it was compared with measurements. Only its levels passed. The figures are HSE06's, mostly for Si, Ge and GaN, and no gate oxide or silicon nitride was checked.", "levels": "Passed in HSE06 and DD-r²SCAN, and missed in the other two. 55 of 57 were found, and missed by 0.13 eV on average (10% of the gap), and by up to 0.67. DD-r²SCAN's missed by 0.13, HISS's by 0.18 and r²SCAN's by 0.28. Differences within a host missed by 0.14 eV, which is 90% of their mean size, though those over 0.2 eV had the right sign in 93% of pairs. The only three in oxides (Ga₂O₃ and ZnO) were all about 0.4 eV too shallow (34 to 71% of their depth). HSE06's gaps of GaN and AlN are 8% too narrow, and the other hybrids' 5 to 16% too wide. Oxides' gaps may be further off.", "relaxation_energies": "Missed. 20 were too large by 0.17 eV on average (53% of the measured mean), as an offset and not a factor, and the other hybrids' were larger still. In GaN about 0.07 eV of that comes from how the measured ones are defined. Changes within a host were good to 28%, and those over 0.1 eV had the right sign in 96% of pairs. Ten phonon energies were 37% too low, largely as they leave out the ions beyond the cell.", "light": "Missed. All 16 energies were too low, by 0.45 eV on average (17%; DD-r²SCAN's missed by 12% and HISS's by 11%) and by up to 1.3 in ZnO, though changes over 0.2 eV within a host all had the right sign. Ten widths in GaN were within 11% on average, but their order was unreliable.", "cross_sections": "Missed badly. 30 of 44 got a value. The 16 that release under three times their relaxation energy were off by a median factor of 10, and by up to 10⁵. The other 14 were off by a median factor of about 6,000, and by up to 10¹⁰ or more, nearly all too low, as were all 7 at attractive centres.", "barriers": "Missed. The cross-sections' own had a value for only 11, which missed by 0.02 eV on average, or as much as their size. Of the 16 classical barriers on the curves, 8 were under 0.1 eV, and the rest were 0.12 to 2.3 eV. So a high barrier or a small cross-section here doesn't show that the real capture is slow."}, "known_error": "A random sample, of 69 levels of 25 defects, was repeated in HSE06 in a cell about twice as large, at one k-point. In gaps over 2 eV the levels moved by 0.3% of the gap on average, the relaxation energies by 1.5% of their mean and the barriers by 5% of theirs. In narrower gaps those were 1.3%, 7% and 27%, the last mostly in a few cases. Cross-sections typically moved under twofold, but at worst by over 10⁵ (in Ge). By the later, fuller set of those repeats, about one in nine distances between the minima, and one in seven Huang–Rhys factors, moved by 10% or more. Searching 26 crossings in all coordinates changed their barriers by about 20% of their mean, and lowered 5 by over 0.1 eV. In a small cell, VASP's HSE06 repeated 172 sums of the two relaxation energies to 0.3% of their mean in the wider gaps, and to 0.5% in the narrower. In one more it ended in another electronic state, and was 55% higher. A barrier that rests on an extended curve is rough. Searching 61 defects again, with three times the random moves, found a lower state at 7 of their 183 stable charges (4%).", "definitions": "Q is the mass-weighted distance along the straight line from the higher charge's minimum (x = 0) to the lower's (x = 1). A charge's relaxation energy is its energy at the other's structure above its own minimum. Its phonon energy is from the cell's curvature along Q about that minimum, and its Huang–Rhys factor counts the phonons in its relaxation. A barrier on the curves is the least classical energy at which the two states meet, with the carrier at its band's edge. Tunnelling or a crossing off the line can make a real activation energy far lower, and a repulsive centre's field adds to it. Marcus's is (released − λ)²/4λ, for the mean relaxation energy λ, where the two are within twofold. A capture is inverted if it releases more than the final charge's relaxation energy. Light's energies are vertical ones, between the level and that band's edge. They're given where they lie in the gap and both charges keep the carrier on the defect, and don't show that it glows. A width is at half height, for a Gaussian. It takes one vibration along the line for all those in the cell, and so is narrower than they would give wherever soft and stiff ones both take part. A cross-section is for direct capture by many phonons alone, into one final structure, and is the coefficient over √(3kT/m), with the density-of-states mass. It leaves out capture through excited or hydrogen-like states, other vibrations, Auger capture and light, so a real one can be far larger. The carrier is taken to be in its band, though many oxides trap holes by themselves. A host's atom between the sites, with an empty site beside it, has sometimes just swung aside by about 1 Å, with its bonds whole. A small v is a vacancy.", "notes_with_values_in_HSE06_unless_they_name_another_method": ["In this host HSE06 traps a hole with no defect, about 0.11 eV from its band's edge. So a defect binds one only by as much as its level is deeper than that.", "Some of these results are doubtful; see the notes after them."], "band_gap_eV": {"HSE06": 5.72, "DD-r²SCAN": 6.58, "HISS": 6.58, "r²SCAN": 4.59}, "level_above_valence_band_eV": {"HSE06": 2.43, "DD-r²SCAN": 2.93, "HISS": 3.04, "r²SCAN": 1.64}, "distance_between_the_minima_u½Å": {"HSE06": 3.03, "DD-r²SCAN": 2.99, "HISS": 2.93, "r²SCAN": 3.03}, "longest_move_of_an_atom_Å": {"HSE06": 0.38, "DD-r²SCAN": 0.37, "HISS": 0.36, "r²SCAN": 0.4}, "part_of_each_relaxation_energy_from_ions_beyond_the_cell_eV": 0.28, "states": [{"charge": 3, "net_spin_μB": 1, "structure_in_HSE06": "One Nb lies on a 7-fold site of Hf, with 7 O at 1.94 to 2.29 Å and 1 N at 2.34 Å. One N lies between the sites, with 2 O at 1.33 to 1.35 Å, 1 Nb at 2.34 Å and 3 Hf at 2.61 to 2.93 Å. Those two atoms are 2.34 Å apart.", "relaxation_energy_eV": {"HSE06": 1.5, "DD-r²SCAN": 1.56, "HISS": 1.6, "r²SCAN": 1.4}, "phonon_energy_meV": {"HSE06": 30, "DD-r²SCAN": 32, "HISS": 33, "r²SCAN": 29}, "Huang_Rhys_factor": {"HSE06": 43.0, "DD-r²SCAN": 44.0, "HISS": 43.0, "r²SCAN": 41.0}}, {"charge": 2, "net_spin_μB": 0, "structure_in_HSE06": "One Nb lies on a 7-fold site of Hf, with 7 O at 1.93 to 2.36 Å and 1 N at 2.31 Å. One N lies between the sites, with 2 O at 1.44 to 1.45 Å, 1 Nb at 2.31 Å and 4 Hf at 2.74 to 2.80 Å. Those two atoms are 2.31 Å apart.", "relaxation_energy_eV": {"HSE06": 1.39, "DD-r²SCAN": 1.42, "HISS": 1.44, "r²SCAN": 1.31}, "phonon_energy_meV": {"HSE06": 38, "DD-r²SCAN": 39, "HISS": 39, "r²SCAN": 38}, "Huang_Rhys_factor": {"HSE06": 33.0, "DD-r²SCAN": 33.0, "HISS": 33.0, "r²SCAN": 31.0}}], "electron_capture": {"reaction": "Nb_Hf–N_i(+3) + e⁻ → Nb_Hf–N_i(+2)", "centre": "attractive", "energy_released_eV": {"HSE06": 3.29, "DD-r²SCAN": 3.65, "HISS": 3.53, "r²SCAN": 2.95}, "barrier_on_the_curves_eV": {"HSE06": "not found, as the level stops moving", "DD-r²SCAN": "not found, as the level stops moving", "HISS": "not found, as the level stops moving", "r²SCAN": "not found, as the level stops moving"}, "Marcus's_barrier_eV": {"HSE06": 0.59, "DD-r²SCAN": 0.78, "HISS": 0.67, "r²SCAN": 0.47}, "emitted_light_eV": {"HSE06": 1.9, "DD-r²SCAN": 2.23, "HISS": 2.09, "r²SCAN": 1.64}, "its_width_at_0_K_eV": {"HSE06": 0.48, "DD-r²SCAN": 0.49, "HISS": 0.5, "r²SCAN": 0.45}, "absorbed_light_that_frees_the_carrier_eV": {"HSE06": 4.79, "DD-r²SCAN": 5.21, "HISS": 5.13, "r²SCAN": 4.34}, "no_cross_section": "The curves give none."}, "hole_capture": {"reaction": "Nb_Hf–N_i(+2) + h⁺ → Nb_Hf–N_i(+3)", "centre": "repulsive", "energy_released_eV": {"HSE06": 2.43, "DD-r²SCAN": 2.93, "HISS": 3.04, "r²SCAN": 1.64}, "barrier_rests_on_an_extended_curve_in": "r²SCAN", "barrier_on_the_curves_eV": {"r²SCAN": 0.01}, "Marcus's_barrier_eV": {"HSE06": 0.17, "DD-r²SCAN": 0.35, "HISS": 0.38, "r²SCAN": 0.01}, "emitted_light_eV": {"HSE06": 0.93, "DD-r²SCAN": 1.37, "HISS": 1.44, "r²SCAN": 0.24}, "its_width_at_0_K_eV": {"HSE06": 0.59, "DD-r²SCAN": 0.61, "HISS": 0.63}, "absorbed_light_that_frees_the_carrier_eV": {"HSE06": 3.82, "DD-r²SCAN": 4.35, "HISS": 4.48, "r²SCAN": 2.95}, "doubts_on_the_cross_section": "With the coupling at Nb_Hf–N_i(+2) instead, HSE06 gives 2.2e-22 cm². A point charge overstates the repulsion of so heavy or weakly screened a carrier.", "direct_multiphonon_cross_section_at_300_K_cm²": {"HSE06": 3.2e-21, "DD-r²SCAN": 3.6e-23, "HISS": 2.8e-23, "r²SCAN": 1.8e-19}, "its_range_among_the_hybrids_in_decades": 2.1, "in_HSE06": {"coupling_eV_per_u½Å": 0.033, "coupling_taken_at": "Nb_Hf–N_i(+3)", "Sommerfeld_factor_at_300_K": 6.9e-06, "coefficient_at_300_K_cm³_per_s": 2.1e-14, "cross_section_cm²": {"150 K": 3.6e-23, "450 K": 3.8e-20}, "its_activation_energy_near_300_K_eV": 0.16}}, "agreement_between_methods": {"the_level_lies": {"in the gap's lower half": "HSE06, DD-r²SCAN, HISS and r²SCAN"}, "the_electron's_capture_is": {"inverted": "HSE06, DD-r²SCAN, HISS and r²SCAN"}, "the_hole's_capture_is": {"inverted": "HSE06, DD-r²SCAN, HISS and r²SCAN"}, "range_of_λ_among_the_hybrids_as_percent_of_its_mean": 5}, "atoms_in_HSE06": {"orbital_that_takes_the_carrier": "By Löwdin's projections at x = 0.5 and one k-point, which can make like atoms differ, it has 58% on N1 (mostly p), 11% on O1 (mostly p) and 9% on O2 (mostly p), and 1% on the half of the atoms that is furthest from the defect.", "bonds_and_near_distances_that_change_most_Å_from_+3_to_+2": ["Hf4–N1 3.240 → 2.778", "Hf5–N1 3.290 → 3.056", "Hf2–N1 2.911 → 2.768", "Hf3–N1 2.933 → 2.800", "Hf1–N1 2.614 → 2.735", "O10–Hf6 2.284 → 2.168"], "columns": "atom | place at x = 0, in Å from the defect's middle | move to x = 1, in Å | moments at x = 0 and 1, in μB | Bader charges likewise", "nearest_atoms": ["Nb1 | 0.59 -0.20 -0.99 | -0.03 0.00 0.05 | 0.00 0.00 | 2.96 2.91", "N1 | -0.59 0.20 0.99 | 0.33 -0.01 0.19 | 0.58 0.00 | 0.23 -0.14", "O1 | -0.92 -0.67 1.94 | -0.03 -0.10 0.04 | 0.16 0.00 | -0.86 -0.97", "O2 | -1.24 1.36 1.22 | 0.09 -0.02 0.00 | 0.13 0.00 | -0.88 -0.97", "O3 | -0.41 -1.78 -0.47 | -0.01 -0.01 0.02 | 0.01 0.00 | -1.27 -1.27", "O4 | -0.96 0.92 -1.34 | -0.02 -0.02 0.03 | 0.01 0.00 | -1.27 -1.27", "O5 | -0.04 -0.80 -2.86 | -0.02 -0.01 0.02 | 0.00 0.00 | -1.30 -1.31", "O6 | 1.40 1.30 0.27 | 0.02 0.03 -0.04 | 0.02 0.00 | -1.34 -1.33", "O7 | 2.17 -1.25 -1.95 | 0.01 -0.01 -0.01 | 0.00 0.00 | -1.36 -1.37", "O8 | 1.76 -1.20 0.57 | 0.03 -0.04 -0.01 | 0.00 0.00 | -1.36 -1.36", "O9 | 1.73 1.33 -2.25 | 0.01 0.01 -0.02 | 0.00 0.00 | -1.38 -1.38", "Hf1 | -2.96 0.21 2.09 | 0.10 -0.01 -0.05 | 0.01 0.00 | 2.75 2.77", "O10 | 0.89 1.37 2.95 | 0.04 0.09 0.10 | 0.00 0.00 | -1.40 -1.40", "Hf2 | 0.33 -2.51 1.51 | -0.02 0.02 0.00 | 0.01 0.00 | 2.77 2.78", "Hf3 | 0.39 2.91 1.57 | -0.02 -0.01 0.01 | 0.01 0.00 | 2.75 2.76", "Hf4 | 2.49 0.25 1.98 | -0.09 0.01 -0.01 | 0.01 0.00 | 2.78 2.77", "Hf5 | -0.16 -0.13 4.23 | -0.01 -0.01 -0.02 | 0.01 0.00 | 2.77 2.77", "Hf6 | 2.05 2.41 4.62 | 0.00 0.01 0.01 | 0.00 0.00 | 2.78 2.78"]}, "curves_in_HSE06": {"columns": "x | Q in u½Å | the cell's energy in eV above its own minimum, of Nb_Hf–N_i(+3) | of Nb_Hf–N_i(+2). Brackets mark a point that the curve leaves out, as one charge's electrons are changing their state there or before it, and a dash one that wasn't obtained.", "points": ["-1.61 | -4.88 | 2.611 | –", "-1.21 | -3.67 | 1.425 | (2.795)", "-0.80 | -2.41 | 0.601 | 2.107", "-0.36 | -1.08 | 0.123 | 1.595", "0.00 | 0.00 | 0.000 | 1.107", "0.25 | 0.76 | 0.066 | 0.714", "0.50 | 1.52 | 0.280 | 0.352", "0.75 | 2.27 | 0.661 | 0.095", "1.00 | 3.03 | 1.216 | 0.000", "1.31 | 3.97 | 2.129 | 0.160", "1.59 | 4.84 | 3.161 | 0.609", "1.89 | 5.74 | (4.167) | 1.405", "2.21 | 6.69 | – | 2.609"]}, "host_crystal": {"primitive_cell_Å": ["5.1136 0.0000 -0.0068", "0.0000 5.1816 0.0000", "-0.8647 0.0000 5.2237"], "supercell_matrix": [[-1, 2, -1], [1, 2, 1], [2, -1, -1]], "nearest_image_Å": 12.4, "means_over_directions_in_r²SCAN": {"optical_permittivity": 4.55, "static_permittivity": 17.6, "mean_longitudinal_optical_phonon_meV": 83}, "masses_of_one_band_and_valley_in_HSE06": {"electron": {"density_of_states": 1.6, "harmonic_mean": 1.3}, "hole": {"density_of_states": 3.1, "harmonic_mean": 2.7}}}, "notes_on_the_results": {"notes_with_values_in_HSE06_unless_they_name_another_method": ["This Nb_Hf–N_i(+2) lies 0.83 eV above the lowest that was found at that charge, and so is metastable. The level between the two charges' lowest states is at 1.59 eV from the valence band's edge.", "In the search for starts this pair at +3 lay above its separated parts at every Fermi level, so there it isn't bound, and would last only while they can't move.", "In HSE06, DD-r²SCAN, HISS and r²SCAN the level stops moving along the line before it reaches the conduction band. An excited state, which an extended curve may follow, or other motions could still take it there, so this doesn't show that electrons are captured slowly."]}, "run_times": ["HSE06 relaxation and search for lower electronic states in our DFT code, 4 runs (145 atoms): 32 to 52 s each on one H100.", "HSE06 in our DFT code: both charges' relaxations, the points of both curves, and the searches for lower electronic states (145 atoms): 229 s on one H100.", "HSE06 relaxation of the perfect supercell, and band edges in the primitive cell, in our DFT code (144 atoms): 19 s on one H200.", "HSE06 electron–phonon couplings with the band edges in our DFT code (145 atoms): 163 s on one H100.", "DD-r²SCAN in our DFT code: both charges' relaxations, the points of both curves, and the searches for lower electronic states (145 atoms): 294 s on one H100.", "DD-r²SCAN relaxation of the perfect supercell, and band edges in the primitive cell, in our DFT code (144 atoms): 17 s on one H200.", "HISS in our DFT code: both charges' relaxations, the points of both curves, and the searches for lower electronic states (145 atoms): 296 s on one H100.", "HISS relaxation of the perfect supercell, and band edges in the primitive cell, in our DFT code (144 atoms): 49 s on one H200.", "r²SCAN in our DFT code: both charges' relaxations, the points of both curves, and the searches for lower electronic states (145 atoms): 1,017 s on 32 vCPUs (Intel Xeon 6975P-C).", "r²SCAN relaxation of the perfect supercell, and band edges in the primitive cell, in our DFT code (144 atoms): 20 s on 32 vCPUs (AMD EPYC)."]}